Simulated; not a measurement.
{"formula": "MgGaCrO4", "space_group": "P4_122", "property": "refractive index and optical absorption", "method": {"name": "r²SCAN+U by independent particles, moved to HSE06's gap, without excitons, local fields, phonons or spin–orbit coupling", "program": "dft", "known_error": "We have no test on magnets, and in our tests on 54 other crystals with direct gaps over 1.2 eV, it missed the refractive index measured below the gap by 3% on average."}, "notes": ["In a magnet one shift for all transitions is crude, and those within an ion's own shell, which colour many such crystals, are missing.", "The onsets share the error of HSE06's gap. In our tests on 44 magnetic insulators of 3d metals, HSE06 missed the measured gap, mostly an edge of absorption, by 0.7 eV on average, and was usually too wide.", "The remaining notes are on the crystal's structure and ground state.", "In our tests on oxides, the gap in r²SCAN with a U missed measured ones by 0.5 eV on average, and was about as often too wide as too narrow.", "r²SCAN+U can choose the wrong magnetic order, or give one to a crystal that really has none."], "caution": "The crystal's structure or ground state is in some doubt; see the notes after the results.", "structure": {"cell": {"a": 5.909, "c": 8.326}, "sites": [["Mg", "4c", 0.2492, 0.2492, 0.375], ["Ga", "4a", 0, 0.2498, 0], ["Cr", "4b", 0.5, 0.2518, 0], ["O", "8d", 0.0234, 0.2495, 0.7613], ["O", "8d", 0.2485, 0.4775, 0.9898]], "relaxed_in": "r²SCAN+U (U = 1 eV on Cr)", "starting_structure": "a calculated one from the Open Quantum Materials Database"}, "values": {"refractive_index_at_long_wavelengths": 1.9, "electronic_permittivity": 3.6, "refractive_index_at_589_nm": 1.93, "birefringence_at_long_wavelengths": 0.003, "birefringence_at_589_nm": 0.004, "abbe_number": 41, "onset_of_direct_absorption_at_1_per_μm_eV": 5.34, "onset_above_band_gap_eV": 0.14, "onset_of_direct_absorption_at_10_per_μm_eV": 6.6, "direct_absorption_at_589_nm_per_μm": 0, "efficiency_of_an_ideal_solar_cell_0.5_μm_thick_by_direct_absorption_percent": 0.0}, "ground_state": {"method": "r²SCAN+U", "program": "dft", "energy_above_hull_meV_per_atom": 22, "magnetic_order": "antiferromagnetic"}, "notes_on_the_results": {"notes": ["Every transition is moved up by 1.26 eV, which makes the least direct gap 5.22 eV, as in HSE06. The band gap in HSE06 is 5.19 eV, and without phonons nothing is absorbed between the two.", "The transition across r²SCAN+U's least direct gap is forbidden or nearly so: its Kane energy 2|p|²/m is under 0.01 eV. The first transition at that point whose mean Kane energy is 1 eV or more lies 1.32 eV higher.", "The polarisations' onsets lie close together: their spread, from where one reaches 1 per μm to where all do, is 0.02 eV.", "Up to 12 eV, the mean ε₂, smoothed by 0.1 eV, has peaks of 0.51 at 5.6 eV, 5.3 at 7.2 eV and 5.3 at 8.3 eV.", "The remaining notes are on the crystal's structure and ground state.", "The crystal lies 22 meV per atom above another structure of this formula, one from OQMD in space group P4_122 too but with its atoms arranged differently."]}, "run_times": {"this_property": ["HSE06 single point with band energies (56 atoms, 8 k-points, bands at 2 k-points, spin-polarised): 62 s on 32 vCPUs (AMD EPYC).", "r²SCAN+U single point with independent-particle optics (56 atoms, 96 k-points, 48-point k-mesh for the optics, 423 bands, k·p interpolation between the k-points, spin-polarised): 3.6 min on 16 vCPUs (AMD EPYC).", "r²SCAN+U single point with independent-particle optics (56 atoms, 96 k-points, 1 k-point for the optics, 126 empty bands, spin-polarised): 2.2 min on 16 vCPUs (AMD EPYC).", "Together these used 2.1 vCPU-hours."]}}